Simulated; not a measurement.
{"formula": "FeSc2SnO6", "space_group": "P1", "property": "surface energy and band edges", "of": {"face": "(0 1 -1)", "terminations": ["Sn, with O at 0.38 Å and O at 0.82 Å beneath it as cut", "O, with Sc at 0.48 Å, O at 0.86 Å and O at 1.37 Å beneath it as cut"]}, "method": {"name": "r²SCAN+U (U = 2.5 eV on Fe) on a slab", "program": "dft"}, "notes": ["The cut breaks 11.2 Sc–O (2.05 to 2.19 Å) and 11.2 Sn–O (2.03 to 2.15 Å) bonds per nm², for the two new faces together.", "The slab's two sides differ, so its energy and stress are their means, and any pair of numbers is in the order of the terminations.", "With a U, the d or f electrons at a face may have several states, and no other was sought.", "The slab is bare and stoichiometric. A learned potential (PET-OMat) chose its cut.", "The values leave out spin–orbit coupling.", "The remaining notes are on the crystal's structure and ground state.", "In our tests on oxides, the gap in r²SCAN with a U missed measured ones by 0.5 eV on average, and was about as often too wide as too narrow.", "r²SCAN+U can choose the wrong magnetic order, or give one to a crystal that really has none."], "caution": "Some of these results are doubtful; see the notes after them.", "values": {"mean_surface_energy_J_per_m2": null, "ionisation_energy_eV": null, "electron_affinity_eV": null}, "structure": {"cell": {"a": 5.304, "b": 5.328, "c": 5.647, "alpha": 117.23, "beta": 90.97, "gamma": 119.58}, "sites": [["Fe", "1a", 0, 0, 0], ["Sc", "1a", 0.2157, 0.4295, 0.6376], ["Sc", "1a", 0.7182, 0.4359, 0.1409], ["Sn", "1a", 0.5092, 0.0151, 0.5178], ["O", "1a", 0.1214, 0.5377, 0.3304], ["O", "1a", 0.322, 0.2213, 0.817], ["O", "1a", 0.4091, 0.2099, 0.3197], ["O", "1a", 0.6083, 0.9163, 0.8233], ["O", "1a", 0.8006, 0.9155, 0.331], ["O", "1a", 0.9067, 0.5001, 0.8161]], "relaxed_in": "r²SCAN+U (U = 2.5 eV on Fe)", "starting_structure": "a calculated one from the Alexandria database", "slab": {"atoms": 100, "thickness_A": 22.0, "surface_cell": {"a": 5.3, "b": 10.06, "gamma": 89.2}}}, "ground_state": {"method": "r²SCAN+U", "program": "dft", "energy_above_hull_meV_per_atom": 44, "magnetic_order": "antiferromagnetic"}, "notes_on_the_results": {"notes": ["Those differ slightly, which adds to the error of any difference between the runs, and can by itself fail a check.", "As cut, the slab has an electric field inside, from a polar cut or from charge that passes between its sides, and it wasn't relaxed. Another termination of this face needn't have one. Such a field tilts a slab's levels, and makes its energy depend on its thickness. So its figures are unreliable, and none is given as a value.", "The remaining notes are on the crystal's structure and ground state.", "The lowest calculated mixture of competing phases rests on the fitted energy of Fe, with which that metal's compounds are usually off by 0.1 eV for each of its atoms, and seldom by over 0.3. Alloys and other metal-rich compounds of Fe are left out in r²SCAN+U, and one of them might lower the mixture."], "on_the_method": {"known_error": "None applies, since it gives no value."}}, "run_times": {"this_property": ["The learned potential PET-OMat, first guess at the structure, which DFT may not use (20 atoms): 9 s on 4 vCPUs (AMD EPYC).", "The learned potential PET-OMat, screening and relaxations of candidate slabs, 6 runs: from 67 s (at most 96 atoms, 1 face) to 5.3 min (at most 96 atoms, 12 faces) on 16 vCPUs (AMD EPYC), summing to 13 min.", "r²SCAN+U single point, 18 runs (spin-polarised): from 10 s (20 atoms, 48 k-points) to 23 min (60 atoms, 121 k-points, cell with vacuum) on 16 vCPUs, summing to 2.2 h.", "r²SCAN+U single point, 4 runs (100 atoms, 66 k-points, spin-polarised, cell with vacuum): 15 to 32 min each on 32 vCPUs, summing to 89 min.", "r²SCAN+U single point, with its SCF unconverged (60 atoms, 16 k-points, spin-polarised, cell with vacuum): 7.4 min on 16 vCPUs (AMD EPYC).", "r²SCAN+U single point, 2 runs (60 atoms, spin-polarised, cell with vacuum): 50 min (16 k-points) and 94 min (121 k-points) on 32 vCPUs (Intel Xeon).", "r²SCAN+U relaxation in a fixed cell, with its SCF unconverged (40 atoms, 16 k-points, spin-polarised, cell with vacuum): 2.7 min on 16 vCPUs (AMD EPYC).", "r²SCAN+U relaxation in a fixed cell (40 atoms, 16 k-points, spin-polarised, cell with vacuum, 12 steps): 82 min on 32 vCPUs (Intel Xeon).", "r²SCAN+U relaxation in a fixed cell, 4 runs (spin-polarised): from 77 s (20 atoms, 48 k-points, 6 steps) to 25 min (60 atoms, 49 k-points, cell with vacuum, 8 steps) on 16 vCPUs (Intel Xeon), summing to 48 min.", "r²SCAN+U single point with band energies (20 atoms, 32 k-points, bands at 1 k-point, spin-polarised): 8 s on 16 vCPUs (AMD EPYC).", "HSE06 single point, 2 runs (20 atoms, 32 k-points, spin-polarised): 56 to 86 s each on 16 vCPUs.", "PBEsol+U single point, 2 runs (20 atoms, 12 k-points, spin-polarised): 14 to 21 s each on 4 vCPUs (AMD EPYC).", "PBEsol+U search for the lowest filling of the orbitals (20 atoms, 12 k-points, spin-polarised, light settings): 35 s on 4 vCPUs (AMD EPYC).", "Together these used 223 vCPU-hours.", "These runs were for 8 cuts of its faces together."]}}